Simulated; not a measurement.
{"formula": "ScNi2Si2", "space_group": "I4/mmm", "property": "surface energy and work function", "of": {"face": "(1 0 1)", "terminations": ["Sc, with Ni at 0.88 Å beneath it as cut", "Ni, with Si at 0.45 Å beneath it as cut"]}, "method": {"name": "r²SCAN on a slab", "program": "dft", "known_error": "In our r²SCAN tests, work functions were 0.2 eV too low on average and up to 0.7 (37 faces of 16 crystals), and five elements' mean surface energies within 21% of measurement; compounds' are untested."}, "notes": ["The slab has no spin, so any moment that Ni would take up at the face is left out.", "The surface stress is rough: in our test on one face of a metal, it went from 0.8 to 1.9 N/m with the mesh and the thickness.", "The cut breaks 20.6 Sc–Ni (3.05 Å), 20.6 Sc–Si (2.92 Å), 10.3 Ni–Ni (2.68 Å) and 10.3 Ni–Si (2.26 Å) bonds per nm², for the two new faces together.", "The slab's two sides differ, so its energy and stress are their means, and any pair of numbers is in the order of the terminations.", "The slab is bare and stoichiometric. A learned potential (PET-OMat) chose its cut and starting positions, from which r²SCAN relaxed it, with its middle held. A reconstruction may have been missed, and no other thickness was tried."], "structure": {"cell": {"a": 3.794, "c": 9.527}, "sites": [["Sc", "2a", 0, 0, 0], ["Ni", "4d", 0, 0.5, 0.25], ["Si", "4e", 0, 0, 0.3782]], "relaxed_in": "r²SCAN", "starting_structure": "a calculated one from the Materials Project", "slab": {"atoms": 20, "thickness_A": 14.1, "surface_cell": {"a": 3.79, "b": 5.47, "gamma": 110.3}}}, "values": {"mean_surface_energy_J_per_m2": 2.02, "work_function_eV": [2.91, 4.92], "mean_tensile_surface_stress_averaged_over_directions_N_per_m": 0.4, "outer_atoms_move_out_from_slab_middle_A": [{"Sc": -0.33}, {"Ni": -0.29}]}, "ground_state": {"method": "r²SCAN", "program": "dft", "energy_above_hull_meV_per_atom": 0, "magnetic_order": "none"}, "notes_on_the_results": {"notes": ["Another cut of this face gives 1.98 J/m²."]}, "run_times": {"this_property": ["The learned potential PET-OMat, first guess at the structure, which DFT may not use (5 atoms): 9 s on 4 vCPUs (Intel Xeon).", "The learned potential PET-OMat, screening and relaxations of candidate slabs, 3 runs (at most 112 atoms): from 23 s (1 face) to 2.6 min (13 faces) on 16 vCPUs, summing to 3.6 min.", "r²SCAN relaxation in a fixed cell, 5 runs (cell with vacuum): from 14 s (15 atoms, 100 k-points, 4 steps) to 68 s (30 atoms, 50 k-points, 4 steps) on 16 vCPUs, summing to 3.3 min.", "r²SCAN single point, 6 runs: from 21 s (10 atoms, 1,710 k-points) to 59 s (40 atoms, 90 k-points, cell with vacuum) on 16 vCPUs (AMD EPYC), summing to 4.5 min.", "r²SCAN single point, 4 runs: from 37 s (15 atoms, 225 k-points, cell with vacuum) to 71 s (5 atoms, 3,240 k-points) on 4 vCPUs (AMD EPYC), summing to 3.3 min.", "Together these used 3.3 vCPU-hours.", "These runs were for 5 cuts of its faces together."]}}